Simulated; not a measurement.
{"formula": "BaLa2FeS5", "space_group": "I4/mcm", "property": "surface energy and band edges", "of": {"face": "(1 0 2)", "termination": "La, with S at 0.19 Å beneath it as cut"}, "method": {"name": "r²SCAN on a slab", "program": "dft", "known_error": "Magnets with a gap are untested, and on ten faces of other crystals ionisation energies were on average 0.8 eV too low in r²SCAN and 0.4 eV off in HSE06, and up to 1.7 and 1.1 too low."}, "notes": ["Those differ slightly, which adds to the error of any difference between the runs, and can by itself fail a check.", "The slab was started in the crystal's magnetic order, and no other was tried at the face.", "The moments are sizes, for each element's outermost atoms, however deep those lie. Each is within a sphere whose radius is about 0.4 of its atom's shortest bond, so a change in that bond at the face changes the value by that alone.", "The cut breaks 9.5 La–S (2.83 to 3.11 Å), 7.1 Ba–S (3.38 to 3.41 Å) and 2.4 Fe–S (2.27 Å) bonds per nm², for the two new faces together.", "The slab's atoms weren't shaken in DFT, so any distortion that orders the orbitals at the face may have been missed. In our tests with a U on six faces whose ions have a choice of orbitals, shaking lowered two surface energies, by 12 and 23%.", "The slab is bare and stoichiometric. A learned potential (PET-OMat) chose its cut and starting positions, from which r²SCAN relaxed it, with its middle held. A reconstruction may have been missed.", "The remaining notes are on the crystal's structure and ground state.", "r²SCAN can choose the wrong magnetic order, or give one to a crystal that really has none."], "caution": "The crystal's structure or ground state is in some doubt; see the notes after the results.", "values": {"surface_energy_J_per_m2": 0.62, "ionisation_energy_eV": 3.83, "electron_affinity_eV": 3.61, "tensile_surface_stress_averaged_over_directions_N_per_m": 0.2, "outer_atoms_move_out_from_slab_middle_A": {"La": -0.29}, "moment_within_spheres_of_topmost_atoms_μB": {"Fe": 3.13}, "their_moment_within_spheres_in_the_crystal_μB": {"Fe": 3.24}}, "structure": {"cell": {"a": 8.013, "c": 13.512}, "sites": [["Ba", "4a", 0, 0, 0.25], ["La", "8h", 0.1625, 0.6625, 0], ["Fe", "4b", 0, 0.5, 0.25], ["S", "4c", 0, 0, 0], ["S", "16l", 0.1487, 0.6487, 0.3624]], "relaxed_in": "r²SCAN", "starting_structure": "a calculated one from the Materials Project", "slab": {"atoms": 216, "thickness_A": 15.5, "surface_cell": {"a": 16.03, "b": 20.96, "gamma": 90.0}}}, "ground_state": {"method": "r²SCAN", "program": "dft", "energy_above_hull_meV_per_atom": 1, "magnetic_order": "antiferromagnetic"}, "notes_on_the_results": {"notes": ["HSE06 wasn't run on this slab, and so gives no band edges, but it gives the crystal a gap of 1.62 eV.", "The remaining notes are on the crystal's structure and ground state.", "Calculated moments can open a gap as narrow as this crystal's in one that is really a metal, as r²SCAN's do in TaSe₂, though a real gap may also be wider."]}, "run_times": {"this_property": ["The learned potential PET-OMat, first guess at the structure, which DFT may not use (36 atoms): 11 s on 4 vCPUs (Intel Xeon).", "The learned potential PET-OMat, screening and relaxations of candidate slabs, 5 runs: from 7 s (at most 96 atoms) to 5.7 min (at most 200 atoms, 7 faces) on 16 vCPUs (AMD EPYC), summing to 12 min.", "r²SCAN relaxation in a fixed cell, 4 runs (spin-polarised, cell with vacuum): from 5.5 min (144 atoms, 4 k-points, 5 steps) to 27 min (216 atoms, 4 k-points, 6 steps) on 32 vCPUs, summing to 48 min.", "r²SCAN relaxation in a fixed cell, 5 runs (72 atoms, spin-polarised, cell with vacuum): from 3.0 min (6 k-points, 5 steps) to 6.5 min (15 k-points, 5 steps) on 16 vCPUs (AMD EPYC), summing to 23 min.", "r²SCAN single point, 5 runs (spin-polarised, cell with vacuum): from 5.2 min (144 atoms, 4 k-points) to 22 min (216 atoms, 4 k-points) on 32 vCPUs, summing to 52 min.", "r²SCAN single point, 9 runs (spin-polarised): from 49 s (36 atoms, 48 k-points) to 6.9 min (72 atoms, 28 k-points, cell with vacuum) on 16 vCPUs (AMD EPYC), summing to 32 min.", "r²SCAN single point with band energies, 4 runs (spin-polarised, cell with vacuum): from 8.2 min (108 atoms, 12 k-points, bands at 17 k-points) to 35 min (216 atoms, 4 k-points, bands at 10 k-points) on 32 vCPUs, summing to 71 min.", "r²SCAN single point with band energies, 2 runs (36 atoms, bands at 1 k-point, spin-polarised): 22 s (8 k-points) and 34 s (32 k-points) on 16 vCPUs (AMD EPYC).", "HSE06 single point with band energies (36 atoms, 8 k-points, bands at 2 k-points, spin-polarised): 2.8 min on 32 vCPUs (AMD EPYC).", "HSE06 single point, out of memory, 2 runs (72 atoms, 6 k-points, spin-polarised, cell with vacuum): 18 to 24 s each on 16 vCPUs (AMD EPYC).", "HSE06 single point, out of memory (72 atoms, 4 k-points, spin-polarised, cell with vacuum): 17 s on 32 vCPUs (AMD EPYC).", "HSE06 single point, with its SCF unconverged (72 atoms, 6 k-points, spin-polarised, cell with vacuum): 25 min on 32 vCPUs (Intel Xeon).", "r²SCAN relaxation in a fixed cell (108 atoms, 6 k-points, spin-polarised, cell with vacuum, 5 steps): 3.7 h on 16 vCPUs (AMD EPYC).", "Together these used 184 vCPU-hours.", "These runs were for 4 cuts of its faces together."]}}